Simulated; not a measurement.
{"formula": "Ba3CdNb2O9", "space_group": "P-3m1", "property": "band gap", "method": {"name": "HSE06, without phonons or spin–orbit coupling, but for the values that name the coupling", "program": "dft"}, "values": {"band_gap_eV": 4.49, "gap_type": "indirect", "valence_top_at": "A", "conduction_bottom_at": "Γ", "least_direct_gap_eV": 4.62, "least_direct_gap_at": "A", "band_gap_with_spin_orbit_eV": 4.46}, "structure": {"cell": {"a": 5.891, "c": 7.273}, "sites": [["Ba", "1a", 0, 0, 0], ["Ba", "2d", "1/3", "2/3", 0.3323], ["Cd", "1b", 0, 0, 0.5], ["Nb", "2d", "1/3", "2/3", 0.8299], ["O", "3e", 0.5, 0, 0], ["O", "6i", 0.1766, 0.8234, 0.6859]], "relaxed_in": "r²SCAN", "starting_structure": "a calculated one from the Materials Project"}, "ground_state": {"method": "r²SCAN", "program": "dft", "energy_above_hull_meV_per_atom": 0, "band_gap_eV": 3.5, "magnetic_order": "none"}, "notes_on_the_results": {"notes": ["The gap with spin–orbit coupling is HSE06's, less the 0.03 eV that the coupling takes from the gap in r²SCAN on this structure."], "on_the_method": {"known_error": "In our tests on 35 oxides of early transition metals to which it gave over 4 eV, HSE06's gap was always wider than the measured one, mostly an edge of absorption, by 1.0 eV on average."}}, "run_times": {"this_property": ["HSE06 single point with band energies (15 atoms, 36 k-points, bands at 3 k-points): 20 s on 16 vCPUs (AMD EPYC).", "r²SCAN+SOC single point with band energies (15 atoms, 4×4×4 k-mesh, with a search for the band edges over many further k-points): 26 s on 16 vCPUs (Intel Xeon).", "Together these used 12 vCPU-minutes.", "Of these, the runs added for a study of the band edges with spin–orbit coupling (methods run: r²SCAN+SOC) used 6.9 vCPU-minutes.", "A calculation may also rest on runs that weren't added for it."]}}